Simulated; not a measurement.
{"property": "how strain changes a hop's barrier", "host": "zinc-blende ZnS", "formula": "ZnS", "defect": "an interstitial He", "symbol": "He_i", "method": "Plane-wave PAW DFT, in a supercell of 256 sites with one k-point away from Γ, Gaussian smearing of 0.01 eV and no symmetry, at 0 K and without vibrations, dispersion or spin–orbit coupling. The starts are the lowest form and the highest saddle of the lowest path for long-range travel that a search with elastic bands had found in r²SCAN, without strain and with an older build. r²SCAN relaxed the atoms to 0.005 eV/Å without strain, and to 0.01 at each strain of the series. The saddle, to twice those forces, came from a minimum-mode search that tested its curvature and order once but not its ends, and was mostly followed by relaxations across that mode and our own Newton steps along it. HSE06 and PBEsol each moved the atoms again, without strain. Each method has its own lattice and elastic constants, and its cutoff's middle is 450 eV in r²SCAN, 390 eV in HSE06 and 390 eV in PBEsol. Each relaxed cell was searched for lower electronic states. A strained one starts from the unstrained structure and magnetic order, so another form may come lower under strain. Dipoles come from the stress less the perfect supercell's, averaged over the defect's own symmetry.", "known_error": "This kind missed its check against measurements. The main methods missed five measured migration volumes, all small, by 93% of their mean size on average. Only one was in a host with a gap, germanium, where r²SCAN has the right sign but over twice the size. No saddle's anisotropy was checked. A migration volume can depend on the supercell's size, mostly in oxides and Ge. In r²SCAN a larger supercell changed 13 of 77 migration volumes by over 10% and 0.5 Å³, with a median of 19% among those. Ten of them were among the 32 in oxides, and two among the five in Ge.", "definitions": "Strain and stress are positive in tension. The conventional cell's a lies along x and its b in the plane of x and y, and tensors are listed as xx, yy, zz, yz, xz and xy. The elastic dipole is minus the formation energy's slope in the strain, with the atoms' chemical potentials fixed. The relaxation volume is that energy's slope in the pressure, where 1 Å³ is 6.24 meV/GPa. It's the crystal's change of volume at a fixed number of sites. An atom's listed neighbours are only its nearest, and may leave out bonds that are over about a tenth longer. The barrier is the saddle's energy over the lowest form's, which needn't lie beside it, and leaves out the defect's formation. The migration dipole is the saddle's less the mean over the lowest form's orientations, and a positive migration volume means that pressure raises the barrier. Under biaxial strain the crystal is a film on the named plane with a free face, and under uniaxial stress a bar along the named direction with free sides, both by linear elasticity. Slopes are for the printed orientation under each equivalent plane or direction. The series takes at each sign the one that lowers the energy most, as if the defect could turn, and does so for the form and the saddle separately, so it gives the easiest copy of this hop, which needn't be enough for long-range travel. The barrier's slopes hold only while a strain splits the lowest form's orientations by less than kT.", "notes": ["This charge needn't be the stable one at a given Fermi level."], "host_crystal": {"space_group": "F-43m", "a_b_c_Å": {"r²SCAN": [5.39, 5.39, 5.39], "HSE06": [5.425, 5.425, 5.425], "PBEsol": [5.357, 5.357, 5.357]}, "volume_per_atom_Å3": {"r²SCAN": 19.58, "HSE06": 19.96, "PBEsol": 19.21}, "bulk_modulus_GPa": {"r²SCAN": 79, "HSE06": 75, "PBEsol": 79}, "elastic_constants_in_r²SCAN_GPa": {"C11": 107, "C12": 64, "C44": 50}, "band_gap_eV": {"r²SCAN": 2.71, "HSE06": 3.28, "PBEsol": 2.09}, "gap_under_pressure_meV_per_GPa": {"r²SCAN": 58.5, "HSE06": 63.2, "PBEsol": 54.6}}, "lowest_form": {"charge": 0, "net_spin_μB": 0, "structure_in_r²SCAN": {"point_group_within_0.04_Å": "-43m", "in_words": "One He lies between the sites, with 4 Zn at 2.40 Å and 6 S at 2.71 Å.", "nearest_atoms_Å": ["He 0.00 0.00 0.00", "Zn 1.38 1.38 1.38", "Zn 1.38 -1.38 -1.38", "Zn -1.38 1.38 -1.38", "Zn -1.38 -1.38 1.38", "S 0.00 0.00 2.71", "S 0.00 0.00 -2.71", "S 0.00 -2.71 0.00", "S 2.71 0.00 0.00", "S -2.71 0.00 0.00", "S 0.00 2.71 0.00"]}, "Bader_charges_and_volumes_in_r²SCAN": "He -0.06 e and 5.8 Å³; the perfect host's S -0.97 e and 26.1 Å³; the perfect host's Zn +0.97 e and 13.1 Å³", "elastic_dipole_eV": {"r²SCAN": [2.2, 2.2, 2.2, 0.0, 0.0, 0.0], "HSE06": [2.1, 2.1, 2.1, 0.0, 0.0, 0.0], "PBEsol": [2.1, 2.1, 2.1, 0.0, 0.0, 0.0]}, "relaxation_volume_Å3": {"r²SCAN": 4.5, "HSE06": 4.5, "PBEsol": 4.3}}, "saddle": {"charge": 0, "net_spin_μB": 0, "structure_in_r²SCAN": {"point_group_within_0.04_Å": "3m", "in_words": "One He lies between the sites, with 3 Zn at 2.33 Å and 3 S at 2.34 Å.", "nearest_atoms_Å": ["He 0.00 0.00 0.00", "Zn -0.64 0.64 -2.15", "Zn -0.64 -2.15 0.64", "Zn 2.15 0.64 0.64", "S -2.03 -0.82 -0.82", "S 0.82 2.03 -0.82", "S 0.82 -0.82 2.03"]}, "Bader_charges_and_volumes_in_r²SCAN": "He -0.07 e and 5.8 Å³", "elastic_dipole_eV": {"r²SCAN": [3.4, 3.4, 3.4, -1.7, 1.7, 1.7], "HSE06": [3.3, 3.3, 3.3, -1.6, 1.6, 1.6], "PBEsol": [3.3, 3.3, 3.3, -1.6, 1.6, 1.6]}, "relaxation_volume_Å3": {"r²SCAN": 7.0, "HSE06": 7.1, "PBEsol": 6.7}}, "hop": {"largest_moves_between_its_ends": "He by (1.4, -1.4, -1.3) Å", "barrier_eV": {"r²SCAN": 0.71, "HSE06": 0.66, "PBEsol": 0.66}, "migration_dipole_eV": {"r²SCAN": [1.2, 1.2, 1.2, -1.7, 1.7, 1.7], "HSE06": [1.2, 1.2, 1.2, -1.6, 1.6, 1.6], "PBEsol": [1.2, 1.2, 1.2, -1.6, 1.6, 1.6]}, "migration_volume_Å3": {"r²SCAN": 2.5, "HSE06": 2.6, "PBEsol": 2.4}, "slopes_of_the_barrier": {"meV_per_%_of_biaxial_strain": {"(0 0 1), (0 1 0), (1 0 0)": {"r²SCAN": -10, "HSE06": -10, "PBEsol": -9}}, "meV_per_%_of_strain_under_uniaxial_stress": {"[1 1 0], [0 1 -1], [1 0 1]": {"r²SCAN": -21, "HSE06": -20, "PBEsol": -20}, "[1 -1 0], [1 0 -1], [0 1 1]": {"r²SCAN": 11, "HSE06": 10, "PBEsol": 11}}}, "classical_rates_with_an_assumed_prefactor_of_1e13_per_s": {"at_400_°C": {"log10_of_hops_per_s": {"r²SCAN": 7.7, "HSE06": 8.0, "PBEsol": 8.1}, "factor_at_1_GPa_of_pressure": {"r²SCAN": 0.76, "HSE06": 0.76, "PBEsol": 0.77}, "range_of_the_methods_in_decades": 0.4}}}, "agreement_of_the_methods": "Each of the defect's volumes and slopes has 3 methods. Of the 6 that aren't close to zero, they agree on every sign, and their range is a median 5% of the largest size.", "series_in_r²SCAN": {"hydrostatic_pressure": {"volume_change_%": [-1.5, 0.0, 1.5], "pressure_GPa": [1.22, 0.0, -1.14], "lowest_form": {"change_in_formation_energy_meV": [34, 0, -33], "mean_distance_from_He_to_its_4_nearest_Zn_Å": [2.383, 2.395, 2.407]}, "saddle": {"change_in_formation_energy_meV": [52, 0, -51], "mean_distance_from_He_to_its_3_nearest_Zn_Å": [2.317, 2.33, 2.343]}, "barrier_eV": [0.729, 0.711, 0.692]}, "biaxial_strain_on_(0 0 1)_unless_another_is_named": {"strain_%": [-2.0, -1.0, 0.0, 1.0, 2.0], "stress_GPa": [-2.03, -0.98, 0.0, 0.92, 1.78], "volume_change_per_unit_strain": 0.8, "lowest_form": {"change_in_formation_energy_meV": [45, 20, 0, -16, -26], "mean_distance_from_He_to_its_4_nearest_Zn_Å": [2.383, 2.389, 2.395, 2.401, 2.407]}, "saddle": {"change_in_formation_energy_meV": [56, 28, 0, -27, -54], "mean_distance_from_He_to_its_3_nearest_Zn_Å": [2.315, 2.323, 2.33, 2.337, 2.344]}, "barrier_eV": [0.722, 0.719, 0.711, 0.699, 0.683]}, "uniaxial_stress_along_[1 1 0]_unless_another_is_named": {"strain_%": [-1.0, 0.0, 1.0], "stress_GPa": [-0.99, 0.0, 0.96], "volume_change_per_unit_strain": 0.41, "lowest_form": {"change_in_formation_energy_meV": [10, 0, -8], "mean_distance_from_He_to_its_4_nearest_Zn_Å": [2.392, 2.395, 2.398]}, "saddle": {"direction": ["[1 -1 0]", null, "[1 1 0]"], "change_in_formation_energy_meV": [-2, 0, -30], "mean_distance_from_He_to_its_3_nearest_Zn_Å": [2.328, 2.33, 2.335]}, "barrier_eV": [0.699, 0.711, 0.689]}}, "run_times": ["r²SCAN relaxation and search for lower states of the perfect supercell, in the DFT code (256 atoms): 191 s on 32 vCPUs (AMD EPYC).", "r²SCAN relaxation and search for lower states, in the DFT code (257 atoms): 235 s on 32 vCPUs (Intel Xeon 6975P-C).", "r²SCAN relaxations and searches for lower states under strain of the perfect supercell, in the DFT code, 4 runs (256 atoms): 303 to 923 s each on 32 vCPUs (AMD EPYC, Intel Xeon).", "r²SCAN relaxations and searches for lower states under strain, in the DFT code (257 atoms): 1,933 s on 32 vCPUs (AMD EPYC 9755).", "r²SCAN saddle search and search for lower states, in the DFT code (257 atoms): 921 s on 32 vCPUs (AMD EPYC 9755).", "r²SCAN saddle searches and searches for lower states under strain, in the DFT code (257 atoms): 1,505 s on 32 vCPUs (Intel Xeon 6975P-C).", "HSE06 relaxation and search for lower states of the perfect supercell, in the DFT code (256 atoms): 50 s on one H200.", "HSE06 relaxation and search for lower states, in the DFT code (257 atoms): 56 s on one H100.", "HSE06 saddle search and search for lower states, in the DFT code (257 atoms): 56 s on one H100.", "PBEsol relaxation and search for lower states of the perfect supercell, in the DFT code (256 atoms): 278 s on 16 vCPUs (Intel Xeon).", "PBEsol relaxation and search for lower states, in the DFT code (257 atoms): 676 s on 16 vCPUs (Intel Xeon Platinum 8175M).", "PBEsol saddle search and search for lower states, in the DFT code (257 atoms): 360 s on 16 vCPUs (AMD EPYC 9755)."]}